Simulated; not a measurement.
{"material": "amorphous Sr₀.₇Ta₀.₃O₁.₄₅ on 4H-SiC", "family": "amorphous insulators on GaN and silicon carbide", "design": {"channel": "4H-SiC", "host": "Sr", "guest": "Ta", "share": 0.3, "nitrogen": 0}, "what": "one cell of amorphous Sr₀.₇Ta₀.₃O₁.₄₅", "formula": "Sr28Ta12O58", "method": "Quenched from the melt with the learned potential PET-MAD, which also gave the vibrations, and relaxed with its cell in r²SCAN (our DFT code). The gap with vibrations is from one snapshot, so its difference from the gap at rest is noisy. A gap is at Γ. It passes over one filled level for every 20 anions, and up to as many empty ones that are spread over fewer than ten atoms. Our DFT code is version 0.2.0, and VASP is version 6.6.1, in our patched build r10. PET-MAD gives forces in two ways, as the gradient of its energy and by a quicker direct prediction, which needn't agree with it. This cell was quenched with the gradient, and the glasses in the method's own check against measurements with the direct forces. The optical permittivity is from r²SCAN in VASP.", "check_against_measurements": {"summary": "Barriers for holes were compared with 18 photoemission values from three groups, mostly of simple oxides on GaN. A change of insulator within one group's values was 0.63 eV off, against 1.03 eV for predicting no change, but among the metal oxides alone it was hardly better than predicting no change. Barriers for electrons failed the same check (1.6 eV off, no better than no change), and oxynitrides, the interface's own dipole and the other properties are unchecked.", "properties": {"barrier for holes": {"bar": "missed, with an error in a change of 0.63 eV, where 0.5 was allowed and predicting no change gives 1.03", "least_change_taken_as_resolved": "0.65 eV"}}, "failed": {"barrier for electrons": "an error in a change of 1.63 eV, against a bar of 0.50 and 1.60 for predicting no change"}}, "known_limit": "Against 12 measured cases on GaN and SiC, ten of this method's conduction edges were within about 0.8 eV, as often high as low. MgO's was about 3 eV too low, and that of an oxide of Al and Ti 1.5 eV too high. So a change in the barrier for electrons between insulators was no better than predicting none.", "caveats": ["By our own rule, a cell is partly crystallised if its cations' strongest Bragg peak is over half a perfect crystal's. Glassy ones have 0.15 to 0.4 of it, and some lie between.", "The hybrid's gaps of these glasses can miss those of real films by about 2 eV either way. Silica's is 9.9 eV against a measured 8.9 (Afanas'ev and Stesmans, 2000), and MgO's barriers on GaN are 2.3 eV for holes and 0.1 for electrons, against a measured 1.2 and 2.8 (Supardan and colleagues, 2019)."], "quench_ps": 14.1, "partly_crystallised": false, "density_g_cm3": 5.602, "optical_permittivity_zz": 3.302, "gap_ev": {"r2scan": 3.767, "hse06": 4.722, "dielectric_dependent_pbe0": 5.923, "dielectric_dependent_pbe0_with_vibrations": 5.79}, "cations": {"Sr": {"anions_around": 6.321, "median_bond_angstrom": 2.565}, "Ta": {"anions_around": 5.583, "median_bond_angstrom": 1.95}}, "largest_force_left_ev_angstrom": 0.054, "structure_from_learned_potential": {"lattice_angstrom": [[11.806, 0.0, 0.0], [0.0, 11.806, 0.0], [0.0, 0.0, 11.806]], "sites_fractional": [["O", 0.5992, 0.6504, 0.3358], ["Sr", 0.4358, 0.0246, 0.5105], ["Sr", 0.1479, 0.0868, 0.4953], ["Sr", 0.8597, 0.4051, 0.8391], ["O", 0.2959, 0.7218, 0.4638], ["O", 0.0502, 0.3209, 0.8615], ["Ta", 0.0531, 0.2001, 0.7506], ["Sr", 0.1235, 0.353, 0.0427], ["Sr", 0.0321, 0.7834, 0.017], ["Ta", 0.381, 0.8559, 0.9771], ["O", 0.388, 0.3794, 0.3089], ["O", 0.6578, 0.9752, 0.2614], ["Sr", 0.9032, 0.1367, 0.9928], ["Sr", 0.7248, 0.1234, 0.3824], ["O", 0.8713, 0.1834, 0.7885], ["O", 0.5914, 0.7324, 0.7469], ["O", 0.4875, 0.7361, 0.9898], ["O", 0.3186, 0.1993, 0.4377], ["Sr", 0.3205, 0.1012, 0.7886], ["O", 0.1445, 0.9994, 0.2831], ["Sr", 0.5708, 0.7872, 0.1881], ["Sr", 0.2375, 0.8146, 0.2868], ["O", 0.0806, 0.4187, 0.2338], ["O", 0.5649, 0.8779, 0.5702], ["O", 0.7204, 0.8994, 0.0591], ["Ta", 0.8016, 0.9303, 0.1949], ["O", 0.5404, 0.227, 0.4662], ["O", 0.8363, 0.1158, 0.1958], ["O", 0.4964, 0.0484, 0.7033], ["Sr", 0.1923, 0.3497, 0.3786], ["O", 0.1924, 0.2426, 0.6815], ["O", 0.9949, 0.8121, 0.8041], ["Sr", 0.861, 0.9747, 0.7007], ["O", 0.6809, 0.9454, 0.8054], ["O", 0.8391, 0.3325, 0.0293], ["O", 0.9749, 0.3404, 0.6489], ["Sr", 0.6562, 0.4107, 0.4807], ["O", 0.8386, 0.7798, 0.6127], ["O", 0.7929, 0.7801, 0.2547], ["O", 0.0177, 0.5774, 0.6429], ["Ta", 0.4532, 0.2365, 0.3283], ["Sr", 0.1574, 0.4537, 0.7357], ["O", 0.2325, 0.804, 0.9575], ["Ta", 0.9362, 0.7008, 0.7068], ["O", 0.8468, 0.6234, 0.8123], ["Sr", 0.2588, 0.0786, 0.1146], ["O", 0.5901, 0.2424, 0.2413], ["O", 0.7531, 0.1088, 0.5907], ["Sr", 0.65, 0.6961, 0.5442], ["O", 0.3227, 0.4637, 0.863], ["O", 0.9488, 0.9511, 0.112], ["Ta", 0.8462, 0.2392, 0.609], ["O", 0.7347, 0.3371, 0.6729], ["O", 0.0859, 0.6084, 0.4028], ["O", 0.7203, 0.4433, 0.2826], ["O", 0.5025, 0.5184, 0.5657], ["O", 0.3746, 0.8626, 0.1423], ["O", 0.1018, 0.574, 0.0565], ["Sr", 0.3184, 0.5925, 0.0357], ["O", 0.906, 0.9695, 0.3384], ["O", 0.2287, 0.4843, 0.535], ["O", 0.0637, 0.1642, 0.12], ["O", 0.4423, 0.2834, 0.7762], ["O", 0.099, 0.0748, 0.8348], ["Sr", 0.4118, 0.5693, 0.3827], ["Sr", 0.3849, 0.3362, 0.5922], ["Sr", 0.8902, 0.3335, 0.2275], ["Ta", 0.4178, 0.3372, 0.9297], ["O", 0.2368, 0.6544, 0.693], ["Sr", 0.1946, 0.8545, 0.735], ["Ta", 0.0063, 0.0746, 0.248], ["O", 0.6972, 0.6165, 0.1187], ["Sr", 0.9412, 0.7714, 0.4034], ["O", 0.2711, 0.9937, 0.6144], ["Sr", 0.6447, 0.3945, 0.0982], ["O", 0.9144, 0.5685, 0.2458], ["Sr", 0.5644, 0.0882, 0.1036], ["Ta", 0.7512, 0.5992, 0.272], ["O", 0.0616, 0.7476, 0.2165], ["Sr", 0.6949, 0.7348, 0.9263], ["O", 0.7979, 0.5997, 0.4414], ["O", 0.4028, 0.0151, 0.9735], ["O", 0.4053, 0.8571, 0.8048], ["O", 0.0772, 0.7779, 0.5715], ["O", 0.9857, 0.1221, 0.6155], ["O", 0.5577, 0.2518, 0.9667], ["Ta", 0.0877, 0.5862, 0.2184], ["O", 0.465, 0.4531, 0.0311], ["O", 0.8313, 0.2953, 0.4583], ["O", 0.0255, 0.1946, 0.3496], ["Sr", 0.95, 0.4736, 0.4788], ["Sr", 0.6281, 0.1802, 0.7754], ["Sr", 0.4295, 0.6096, 0.7394], ["O", 0.4077, 0.108, 0.2441], ["Ta", 0.1787, 0.6495, 0.5399], ["O", 0.3021, 0.251, 0.9949], ["O", 0.2519, 0.605, 0.2342], ["Ta", 0.5516, 0.8943, 0.7274]]}, "structure_after_r2scan": {"lattice_angstrom": [[11.935, 0.082, 0.258], [0.082, 11.919, 0.226], [0.258, 0.226, 11.581]], "sites_fractional": [["O", 0.605, 0.6601, 0.3448], ["Sr", 0.4353, 0.0201, 0.4882], ["Sr", 0.1535, 0.1133, 0.4835], ["Sr", 0.856, 0.4044, 0.8357], ["O", 0.2925, 0.7162, 0.4611], ["O", 0.0427, 0.2997, 0.8676], ["Ta", 0.0493, 0.1889, 0.7482], ["Sr", 0.13, 0.3539, 0.039], ["Sr", 0.0333, 0.7933, 0.0132], ["Ta", 0.3775, 0.8668, 0.9878], ["O", 0.4353, 0.4011, 0.295], ["O", 0.6601, 0.9736, 0.269], ["Sr", 0.9092, 0.1467, 0.9955], ["Sr", 0.7314, 0.117, 0.3875], ["O", 0.8691, 0.172, 0.7914], ["O", 0.5753, 0.7315, 0.7472], ["O", 0.4889, 0.7548, 0.9976], ["O", 0.321, 0.2312, 0.4195], ["Sr", 0.3146, 0.0893, 0.7797], ["O", 0.144, 0.9975, 0.2918], ["Sr", 0.5731, 0.7979, 0.1921], ["Sr", 0.2274, 0.8082, 0.2869], ["O", 0.0705, 0.4185, 0.2396], ["O", 0.5559, 0.8738, 0.5608], ["O", 0.7235, 0.9057, 0.0581], ["Ta", 0.8028, 0.931, 0.1951], ["O", 0.5442, 0.2312, 0.4683], ["O", 0.8358, 0.1116, 0.195], ["O", 0.4924, 0.0497, 0.6866], ["Sr", 0.2324, 0.3994, 0.3435], ["O", 0.1887, 0.2359, 0.677], ["O", 0.9917, 0.8044, 0.8026], ["Sr", 0.8602, 0.9699, 0.7081], ["O", 0.6662, 0.9376, 0.7984], ["O", 0.8289, 0.338, 0.0309], ["O", 0.9705, 0.3333, 0.6505], ["Sr", 0.6609, 0.4132, 0.4874], ["O", 0.841, 0.7798, 0.611], ["O", 0.7944, 0.7788, 0.2545], ["O", 0.0194, 0.5677, 0.6458], ["Ta", 0.4736, 0.2481, 0.3255], ["Sr", 0.1529, 0.4398, 0.7385], ["O", 0.2368, 0.8011, 0.9756], ["Ta", 0.9396, 0.6979, 0.7026], ["O", 0.8407, 0.6201, 0.8063], ["Sr", 0.2755, 0.0903, 0.1422], ["O", 0.6101, 0.2419, 0.2347], ["O", 0.7547, 0.1056, 0.5975], ["Sr", 0.658, 0.6997, 0.5496], ["O", 0.283, 0.4405, 0.8925], ["O", 0.9514, 0.9529, 0.1098], ["Ta", 0.8446, 0.2342, 0.6129], ["O", 0.7313, 0.3289, 0.6806], ["O", 0.0884, 0.6052, 0.4037], ["O", 0.7164, 0.4493, 0.2806], ["O", 0.5011, 0.5108, 0.5746], ["O", 0.3738, 0.8763, 0.1556], ["O", 0.0972, 0.5781, 0.0494], ["Sr", 0.3118, 0.5949, 0.0269], ["O", 0.9007, 0.9589, 0.3391], ["O", 0.2355, 0.4802, 0.5347], ["O", 0.07, 0.1601, 0.1197], ["O", 0.4211, 0.275, 0.7864], ["O", 0.0969, 0.0591, 0.8267], ["Sr", 0.4287, 0.5787, 0.3946], ["Sr", 0.381, 0.3291, 0.5899], ["Sr", 0.8826, 0.3283, 0.23], ["Ta", 0.4166, 0.338, 0.9357], ["O", 0.2386, 0.6437, 0.6958], ["Sr", 0.1948, 0.8501, 0.7233], ["Ta", 0.0053, 0.0661, 0.2473], ["O", 0.693, 0.6263, 0.1192], ["Sr", 0.9396, 0.7655, 0.4029], ["O", 0.2682, 0.9947, 0.597], ["Sr", 0.6402, 0.4075, 0.0931], ["O", 0.9118, 0.5741, 0.2399], ["Sr", 0.5764, 0.0908, 0.1063], ["Ta", 0.7503, 0.6028, 0.2712], ["O", 0.0606, 0.7454, 0.2141], ["Sr", 0.6897, 0.7385, 0.9216], ["O", 0.7976, 0.5896, 0.4445], ["O", 0.3956, 0.0258, 0.9757], ["O", 0.3942, 0.8719, 0.8076], ["O", 0.0741, 0.7663, 0.576], ["O", 0.9854, 0.1195, 0.6123], ["O", 0.5539, 0.2549, 0.9704], ["Ta", 0.0784, 0.5849, 0.2111], ["O", 0.4864, 0.4783, 0.9568], ["O", 0.8292, 0.2954, 0.4601], ["O", 0.0027, 0.1796, 0.3495], ["Sr", 0.9566, 0.4651, 0.476], ["Sr", 0.6174, 0.1706, 0.7754], ["Sr", 0.4336, 0.5894, 0.7513], ["O", 0.4314, 0.1089, 0.2632], ["Ta", 0.1779, 0.6394, 0.5429], ["O", 0.3226, 0.2777, 0.0586], ["O", 0.2452, 0.5863, 0.2268], ["Ta", 0.5396, 0.8939, 0.7208]]}, "run_times": ["r²SCAN and HSE06 on the channel's crystal in our DFT code (8 atoms): 8 s on 16 vCPUs (Intel Xeon).", "melt and quench of the insulator on the channel with PET-MAD, 10 runs (278 atoms): 995 to 1,863 s each on 16 vCPUs (AMD EPYC).", "r²SCAN relaxation of the stack in our DFT code, 10 runs (374 atoms): 281 to 1,014 s each on 16 vCPUs (AMD EPYC, Intel Xeon).", "melt, quench and vibrations of the glass with PET-MAD, on its energy's gradient, 6 runs (98 atoms): 3,534 to 4,335 s each on 4 vCPUs (AMD EPYC).", "r²SCAN relaxation of the glass in our DFT code, 6 runs (98 atoms): 167 to 680 s each on 16 vCPUs (AMD EPYC, Intel Xeon).", "levels of the glass in our DFT code, once with HSE06 and twice with dielectric-dependent PBE0, 6 runs (98 atoms): 244 to 794 s each on 16 vCPUs (AMD EPYC, Intel Xeon)."]}